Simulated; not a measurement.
{"title": "On amorphous HfO₂ with 6.7 F per nm², one Hf atom takes 2 Br in exchange for the surface's halide", "sort": "ligand exchange", "process": "A model of a step in thermal atomic layer etching. Materials and reagents are varied systematically, so this pair needn't be a known or workable etch.", "surface": "amorphous HfO₂ with 6.7 F per nm². The reacting atom is one of the top Hf atoms, chosen for its bonds to F. As prepared it has 5 F and 1 O as neighbours, of which 1 F is terminal. But the starting surface here is a rebuilt form that a search found, 0.21 eV below the prepared one in r²SCAN+rVV10, in which the Hf atom has 5 F and 1 O as neighbours. An O and an F beside that atom have traded sites.", "notation": "Each energy is that of its equation's right side less the left, so it's negative where energy is released. What isn't in square brackets is a gas.", "series": [{"series": "On fluorides and fluorinated surfaces, a metal atom takes 2 Br in exchange for the surface's halide", "what_changes": "the surface", "here": "amorphous HfO₂ with 6.7 F per nm²"}, {"series": "On surfaces of HfO₂ that end in a halide, a metal atom takes 2 Br in exchange for the surface's halide", "what_changes": "the face or the site", "here": "amorphous HfO₂ with 6.7 F per nm²"}, {"series": "On amorphous HfO₂ with 6.7 F per nm², one Hf atom takes 2 of an anionic ligand in exchange for the surface's halide", "what_changes": "the ligand", "here": "Br"}, {"series": "On amorphous HfO₂ with 6.7 F per nm², one Hf atom takes one Br after another", "what_changes": "their number", "here": 2}], "method": {"slab": "The slab was cut from a glass that the learned potential PET-MAD-S 1.6 quenched from the melt, and that r²SCAN+rVV10 relaxed to zero stress. Its lower part is held, and carries three split water molecules. That potential placed the water, and annealed the slab, and r²SCAN+rVV10 then chose among several forms. The top's F atoms took the places of the hydroxyls from four split water molecules. For this record DFT relaxed all but the 49 held atoms of the slab's 97 (Hf₂₈H₆O₅₅F₈), in a periodic cell of 11.05 by 10.82 Å at 92° (1.19 nm²) that is 32.5 Å high.", "dft": "Plane-wave PAW DFT in our DFT code, with a cutoff of 570 eV (around which the plane waves fade out), the Γ point alone, Gaussian smearing of 0.02 eV and a dipole correction. Each gas is one molecule in a box, at the same cutoff. Structures were converged on r²SCAN+rVV10's own forces, to 0.03 eV/Å unless a doubt says otherwise, by our optimiser, in which a learned potential only chooses the next point. Each energy is then a single point with a search for lower electronic states, magnetic ones included. The values in HSE06-D3(BJ), rev-vdW-DF2, RPBE and ωB97M-V are such single points on r²SCAN+rVV10's structures, and not those methods' own minima or saddles. RPBE has no dispersion term, so can put a state that dispersion binds, as it does a large adsorbed molecule, far too high.", "search": "Each changed surface was searched with the potential PET-MAD-S 1.6, learned from r²SCAN without spin, with D3(BJ) added, in 144 to 528 relaxations from random starts, short hot dynamics, ligands placed anew and hops of anions. Only forms in which every ligand is whole and bonded to the reacting atom, and no other metal atom has moved by over 1.6 Å, were counted. Those counts include a deeper search, from new starts and with more moves of anions, for the surface with 2 Br on its Hf atom and 2 F fewer and the surface without its Hf atom and 4 F. The vacancy was also searched without the limit on moves, which gained 0.1 eV at most. More starts were then made from these states' forms and their relatives' (with other ligands, or more or fewer, on this slab or a like one), and most were first relaxed and ranked with a second learned potential. Such a start led DFT to the given form of [the starting surface], [the surface with 1 Br on its Hf atom and 1 F fewer] and [the surface with 2 Br on its Hf atom and 2 F fewer]. This record's counts and times leave out that ranking, and the starts that weren't kept. Molecules' shapes and spins were searched with the learned potential OrbMol-v2. DFT relaxed the lowest one or few of each, and its own lowest is given. A lower form may exist."}, "known_errors": ["This sort missed our check against the temperatures at which chlorosilanes and TiCl₄ begin to etch fluoride powders, which tests only an order. Over 17 cases, the energy of an atom's whole removal from one flat face in r²SCAN+rVV10 put 28 of 38 like pairs (74%) in the measured order, where the mark was 75% and chance gives 50%. Those cases rest on seven slabs, and no other ligand or sort of surface was tested.", "A search with twice the effort and another seed led DFT to a form of one of the changed surfaces over 0.1 eV lower in 11 of 46 repeated cases (by up to 1.33 eV). Those repeats were made without any deeper search. On halides, slabs with 1.5 to 2.1 times the atoms changed 12 cases' energies by 0.076 eV on average (2.1% of their mean size), and by at most 0.22. VASP, on the same structures and where it found the same total moments, changed 26 cases' energies by 0.035 eV on average (1.3% of their mean size), and by at most 0.18. A finer k-mesh changed 24 cases' energies by 0.007 eV on average (0.2% of their mean size), and by at most 0.08.", "With two or more ligands on the atom, one search alone can miss a far lower form. ", "Molecules and crystals passed our check of the changes between like cases, against measured or tabulated enthalpies, which include the vibrations that these energies lack. r²SCAN+rVV10's mean errors, with their shares of the enthalpies' mean size, were 0.17 eV (5%) for 19 sublimations of halides, 0.10 eV (9%) for 13 gaseous dimers and adducts, 0.31 eV (33%) for 9 gas reactions that each exchange two to four F for Cl (half of it from InF₃ alone) and 0.33 eV (35%) for 4 reactions that form gaseous acetylacetonates. In the first two groups its values mostly lie above the enthalpies. On r²SCAN+rVV10's structures the four shares were 4, 8, 50 and 52% in HSE06-D3(BJ); 11, 10, 39 and 46% in rev-vdW-DF2; 43, 42, 41 and 53% in RPBE; 4, 5, 35 and 24% in ωB97M-V.", "Energies are electronic ones, extrapolated to no smearing, with no zero-point, thermal or entropy terms and no spin–orbit coupling. They hold for this slab and coverage, and the slab's size wasn't varied for this case.", "These are differences between minima. No barrier was calculated, nor any decomposition of the ligands, and each gas is the one written molecule, though some would condense or form larger ones."], "doubts": ["This is one patch of 1.2 nm² of one glass, whose sites differ from each other and from other patches'."], "values": [{"quantity": "energy to take up the last ligand from its acid", "definition": "[the surface with 1 Br on its Hf atom and 1 F fewer] + HBr → [the surface with 2 Br on its Hf atom and 2 F fewer] + HF", "eV": {"r²SCAN+rVV10": 0.24, "HSE06-D3(BJ)": 0.02, "rev-vdW-DF2": 0.23, "RPBE": 0.27, "ωB97M-V": 0.23}, "agreement": "The 4 methods with dispersion agree on the sign, and span 0.22 eV, or 92% of r²SCAN+rVV10's value. RPBE, without dispersion, has the same sign as r²SCAN+rVV10."}, {"quantity": "energy for the atom to leave with its ligands", "definition": "[the surface with 2 Br on its Hf atom and 2 F fewer] → [the surface without its Hf atom and 4 F] + HfF₂Br₂", "eV": {"r²SCAN+rVV10": 4.48, "HSE06-D3(BJ)": 4.53, "rev-vdW-DF2": 3.67, "RPBE": 1.88, "ωB97M-V": 4.65}, "agreement": "The 4 methods with dispersion agree on the sign, and span 0.98 eV, or 22% of r²SCAN+rVV10's value. RPBE, without dispersion, has the same sign as r²SCAN+rVV10."}, {"quantity": "energy for the atom to leave as its plain halide", "definition": "[the starting surface] → [the surface without its Hf atom and 4 F] + HfF₄", "eV": {"r²SCAN+rVV10": 4.53, "HSE06-D3(BJ)": 4.27, "rev-vdW-DF2": 3.63, "RPBE": 1.97, "ωB97M-V": 4.66}, "agreement": "The 4 methods with dispersion agree on the sign, and span 1.03 eV, or 23% of r²SCAN+rVV10's value. RPBE, without dispersion, has the same sign as r²SCAN+rVV10."}, {"quantity": "energy of the whole removal from this site", "definition": "[the starting surface] + 2 HBr → [the surface without its Hf atom and 4 F] + HfF₂Br₂ + 2 HF", "eV": {"r²SCAN+rVV10": 4.89, "HSE06-D3(BJ)": 4.48, "rev-vdW-DF2": 4.07, "RPBE": 2.41, "ωB97M-V": 5.03}, "agreement": "The 4 methods with dispersion agree on the sign, and span 0.96 eV, or 20% of r²SCAN+rVV10's value. RPBE, without dispersion, has the same sign as r²SCAN+rVV10."}, {"quantity": "energy to take up the last ligand from another reagent", "definition": "[the surface with 1 Br on its Hf atom and 1 F fewer] + SiBr₄ → [the surface with 2 Br on its Hf atom and 2 F fewer] + SiFBr₃", "eV": {"r²SCAN+rVV10": -0.31, "HSE06-D3(BJ)": -0.39, "rev-vdW-DF2": -0.25, "RPBE": -0.19, "ωB97M-V": -0.31}, "agreement": "The 4 methods with dispersion agree on the sign, and span 0.14 eV, or 45% of r²SCAN+rVV10's value. RPBE, without dispersion, has the same sign as r²SCAN+rVV10."}, {"quantity": "energy of the whole removal from this site by that reagent", "definition": "[the starting surface] + 2 SiBr₄ → [the surface without its Hf atom and 4 F] + HfF₂Br₂ + 2 SiFBr₃", "eV": {"r²SCAN+rVV10": 3.79, "HSE06-D3(BJ)": 3.68, "rev-vdW-DF2": 3.11, "RPBE": 1.5, "ωB97M-V": 3.96}, "agreement": "The 4 methods with dispersion agree on the sign, and span 0.85 eV, or 22% of r²SCAN+rVV10's value. RPBE, without dispersion, has the same sign as r²SCAN+rVV10."}], "notes": ["In the search for the surface with 2 Br on its Hf atom and 2 F fewer, the learned potential met a form 0.14 eV below the given one, in which a ligand was no longer bonded to the reacting atom, and which DFT didn't calculate. That form was passed over, so the state may be metastable.", "Around the vacancy, 1 of the surface's own O has changed site. That state's energy includes this, on which the methods can differ much."], "states": {"about": "All of these are r²SCAN+rVV10's, unless a key names another method. An atom's number is its place in the cell, and a bonded neighbour is any atom within about 1.3 times the sum of the covalent radii. A slab's gap and edges are those of the whole thin slab at its k-points, surface states and underside included, so they aren't the material's own. Where a molecule has no bound empty level, its LUMO is a state of its box. The dipole is the whole cell's, and is positive where its positive end is on top. Numbers differ from state to state. Positions are those of the reacting atom, its ligands and their bonded neighbours, or of the atoms around a vacancy, with the vacuum along +z.", "each": [{"state": "the starting surface", "formula": "Hf₂₈H₆O₅₅F₈", "other_starts_relaxed_by_dft_lie_higher_by_eV": [0.21], "bonded_neighbours_Å": {"Hf55": "F97 1.88, F72 2.07, F94 2.12, F96 2.16, F95 2.20, O81 1.94"}, "bonds_that_tie_it_to_the_surface_Å": {"Hf55": [1.94, 2.07, 2.12, 2.16, 2.2]}, "bader_charges_e": {"Hf55": 2.83}, "gap_eV": {"r²SCAN+rVV10": 4.42, "HSE06-D3(BJ)": 5.53}, "band_edges_from_the_vacuum_eV": {"r²SCAN+rVV10": {"highest_filled": -7.47, "lowest_empty": -3.05}, "HSE06-D3(BJ)": {"highest_filled": -8.19, "lowest_empty": -2.66}}, "dipole_e_Å": -0.63, "positions_Å": "Hf55 4.42 5.08 17.03; F72 5.22 3.18 17.17; O81 6.02 6.02 16.47; F94 3.00 6.65 17.15; F95 2.74 3.65 16.98; F96 3.51 5.46 15.11; F97 4.49 5.29 18.90"}, {"state": "the surface with 1 Br on its Hf atom and 1 F fewer", "formula": "Hf₂₈H₆O₅₅BrF₇", "other_starts_relaxed_by_dft_lie_higher_by_eV": [0.2, 0.29, 0.33, 0.37], "bonded_neighbours_Å": {"Hf55": "F96 1.88, F72 2.03, F94 2.12, F95 2.13, O81 1.91, Br97 3.00"}, "bonds_that_tie_it_to_the_surface_Å": {"Hf55": [1.91, 2.03, 2.12, 2.13]}, "ligands'_bonds_to_metal_atoms_Å": ["Br: Br97–Hf55 3.00, Br97–Hf74 3.09, Br97–Hf79 2.72"], "rise_from_its_starting_place_Å": 0.06, "bader_charges_e": {"Hf55": 2.78, "Br97": -0.65}, "gap_eV": {"r²SCAN+rVV10": 4.46, "HSE06-D3(BJ)": 5.58}, "dipole_e_Å": -0.61}, {"state": "the surface with 2 Br on its Hf atom and 2 F fewer", "formula": "Hf₂₈H₆O₅₅Br₂F₆", "other_starts_relaxed_by_dft_lie_higher_by_eV": [0.25, 0.26, 0.29, 0.31], "bonded_neighbours_Å": {"Hf55": "F95 1.88, F72 2.02, F94 2.13, O81 1.91, Br96 2.71, Br97 2.99"}, "bonds_that_tie_it_to_the_surface_Å": {"Hf55": [1.91, 2.02, 2.13]}, "ligands'_bonds_to_metal_atoms_Å": ["Br: Br96–Hf55 2.71, Br96–Hf84 2.72", "Br: Br97–Hf55 2.99, Br97–Hf74 3.06, Br97–Hf79 2.74"], "rise_from_its_starting_place_Å": 0.23, "bader_charges_e": {"Hf55": 2.71, "Br96": -0.63, "Br97": -0.66, "sum over the ligands": -1.28}, "gap_eV": {"r²SCAN+rVV10": 4.48, "HSE06-D3(BJ)": 5.59}, "band_edges_from_the_vacuum_eV": {"r²SCAN+rVV10": {"highest_filled": -7.53, "lowest_empty": -3.05}, "HSE06-D3(BJ)": {"highest_filled": -8.24, "lowest_empty": -2.65}}, "dipole_e_Å": -0.63, "positions_Å": "Hf55 4.71 5.17 17.26; F72 5.51 3.34 16.95; Hf74 4.74 1.53 15.94; Hf79 1.83 3.18 15.08; O81 6.19 6.19 16.61; Hf84 1.88 6.95 15.42; F94 3.59 5.56 15.49; F95 5.08 5.12 19.11; Br96 2.89 7.06 17.95; Br97 2.70 3.01 17.68"}, {"state": "HBr", "formula": "HBr", "bonded_neighbours_Å": {"H1": "Br2 1.42"}, "bader_charges_e": {"H1": 0.13, "Br2": -0.13}}, {"state": "HF", "formula": "HF", "bonded_neighbours_Å": {"H1": "F2 0.92"}, "bader_charges_e": {"H1": 0.72, "F2": -0.72}}, {"state": "the surface without its Hf atom and 4 F", "formula": "Hf₂₇H₆O₅₅F₄", "other_starts_relaxed_by_dft_lie_higher_by_eV": [0.21, 0.35, 0.42], "bonded_neighbours_Å": {"F92": "Hf82 1.91", "Hf82": "F92 1.91, O81 1.96, O67 1.99, O76 2.11, O54 2.18", "Hf77": "O23 2.00, O51 2.01, O73 2.07, O76 2.15, O53 2.24, O64 2.26", "Hf72": "O23 1.98, O57 1.99, O51 2.07, O65 2.08, F80 2.23, F75 2.34", "Hf70": "F69 1.89, O55 2.01, O78 2.05, O60 2.07, O66 2.11", "Hf24": "O44 2.00, O64 2.01, O25 2.02, O51 2.08, O10 2.11, O79 2.23", "O79": "Hf48 1.99, Hf38 2.20, Hf24 2.23", "Hf38": "O34 1.99, O29 2.05, O10 2.09, O55 2.13, O79 2.20, O83 2.29, O44 2.34"}, "gap_eV": {"r²SCAN+rVV10": 4.35, "HSE06-D3(BJ)": 5.45}, "dipole_e_Å": -0.44, "positions_Å": "Hf24 4.00 3.95 12.77; Hf38 6.21 5.76 11.69; Hf70 7.59 6.55 15.21; Hf72 4.60 1.57 15.97; Hf77 2.01 3.12 15.26; O79 4.14 6.14 12.36; Hf82 1.89 7.03 15.51; F92 3.17 6.84 16.91"}, {"state": "HfF₂Br₂", "formula": "HfBr₂F₂", "bonded_neighbours_Å": {"Hf1": "F2 1.87, F3 1.87, Br5 2.46, Br4 2.46"}, "bader_charges_e": {"Hf1": 2.52, "F2": -0.68, "F3": -0.68, "Br4": -0.58, "Br5": -0.58}, "homo_lumo_gap_eV": {"r²SCAN+rVV10": 5.67, "HSE06-D3(BJ)": 6.49}, "positions_Å": "Hf1 7.54 7.58 7.43; F2 6.22 6.83 6.33; F3 7.20 9.42 7.55; Br4 7.40 6.57 9.67; Br5 9.75 7.23 6.41"}, {"state": "HfF₄", "formula": "HfF₄", "bonded_neighbours_Å": {"Hf1": "F5 1.89, F2 1.89, F4 1.89, F3 1.89"}, "bader_charges_e": {"Hf1": 2.78, "F5": -0.69}}, {"state": "SiBr₄", "formula": "SiBr₄", "bonded_neighbours_Å": {"Si1": "Br4 2.19, Br3 2.19, Br5 2.19, Br2 2.19"}, "bader_charges_e": {"Si1": 2.72, "Br5": -0.68}}, {"state": "SiFBr₃", "formula": "SiBr₃F", "bonded_neighbours_Å": {"Si1": "F2 1.58, Br3 2.18, Br4 2.18, Br5 2.18"}, "bader_charges_e": {"Si1": 2.94, "F2": -0.86, "Br5": -0.69}}]}, "run_times": ["r²SCAN+rVV10 relaxation in our DFT code, with the learned potential PET-MAD choosing the steps, 22 runs (92 to 97 atoms): 44 to 158 s each on 16 vCPUs (AMD EPYC, AMD EPYC 9755, Intel Xeon).", "r²SCAN+rVV10 single point in our DFT code, with a search for lower electronic states, 22 runs (92 to 97 atoms): 86 to 303 s each on 16 vCPUs (AMD EPYC, AMD EPYC 9755, Intel Xeon).", "search for low forms with the learned potential PET-MAD and D3(BJ), 6 runs (92 to 97 atoms): 970 to 3,118 s each on 16 vCPUs (AMD EPYC, Intel Xeon).", "search for low forms with the learned potential PET-MAD and D3(BJ), 2 runs (92 to 97 atoms): 1,340 to 1,864 s each on 32 vCPUs (AMD EPYC, Intel Xeon).", "rev-vdW-DF2 single point in our DFT code, with a search for lower electronic states, 5 runs (92 to 97 atoms): 72 to 149 s each on 16 vCPUs (AMD EPYC, AMD EPYC 9755, Intel Xeon 6975P-C).", "RPBE single point in our DFT code, with a search for lower electronic states, 5 runs (92 to 97 atoms): 41 to 119 s each on 16 vCPUs (AMD EPYC, AMD EPYC 9755, Intel Xeon 6975P-C).", "HSE06-D3(BJ) single point in our DFT code, with a search for lower electronic states, 3 runs (97 atoms): 20 to 28 s each on one H100.", "ωB97M-V single point in our DFT code, with a search for lower electronic states, 3 runs (97 atoms): 52 to 63 s each on one H100.", "search for a molecule's low forms with the learned potential OrbMol-v2, 6 runs (2 to 5 atoms): 9 to 16 s each on 8 vCPUs (AMD EPYC, Intel Xeon).", "r²SCAN+rVV10 relaxation of a molecule in our DFT code, with the learned potential OrbMol-v2 choosing the steps, 6 runs (2 to 5 atoms): 12 to 38 s each on 16 vCPUs (AMD EPYC, Intel Xeon).", "r²SCAN+rVV10 single point of a molecule in our DFT code, with a search for lower electronic states, 6 runs (2 to 5 atoms): 32 to 57 s each on 8 vCPUs (AMD EPYC).", "rev-vdW-DF2 single point of a molecule in our DFT code, with a search for lower electronic states, 6 runs (2 to 5 atoms): 18 to 74 s each on 8 vCPUs (AMD EPYC, Intel Xeon).", "RPBE single point of a molecule in our DFT code, with a search for lower electronic states, 6 runs (2 to 5 atoms): 9 to 40 s each on 8 vCPUs (AMD EPYC, Intel Xeon).", "HSE06-D3(BJ) single point of a molecule in our DFT code, with a search for lower electronic states, 2 runs (2 atoms): 19 to 21 s each on 8 vCPUs (AMD EPYC).", "ωB97M-V single point of a molecule in our DFT code, with a search for lower electronic states, 2 runs (2 atoms): 59 to 66 s each on 8 vCPUs (AMD EPYC).", "HSE06-D3(BJ) single point in our DFT code, with a search for lower electronic states (92 atoms): 20 s on one H200.", "ωB97M-V single point in our DFT code, with a search for lower electronic states (92 atoms): 46 s on one H200.", "HSE06-D3(BJ) single point of a molecule in our DFT code, with a search for lower electronic states (5 atoms): 83 s on 16 vCPUs (Intel Xeon).", "ωB97M-V single point of a molecule in our DFT code, with a search for lower electronic states (5 atoms): 133 s on 16 vCPUs (AMD EPYC 9755).", "HSE06-D3(BJ) single point of a molecule in our DFT code, with a search for lower electronic states, 3 runs (5 atoms): 11 s each on one H200.", "ωB97M-V single point of a molecule in our DFT code, with a search for lower electronic states, 2 runs (5 atoms): 17 s each on one H100.", "HSE06-D3(BJ) single point in our DFT code, with a search for lower electronic states (92 atoms): 822 s on 16 vCPUs (AMD EPYC 9755).", "ωB97M-V single point in our DFT code, with a search for lower electronic states (92 atoms): 2,588 s on 16 vCPUs (AMD EPYC).", "ωB97M-V single point of a molecule in our DFT code, with a search for lower electronic states (5 atoms): 17 s on one H200."]}